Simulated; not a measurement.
{"formula": "Mg3HgS4", "space_group": "Pmn2_1", "property": "point defect", "of": {"defect": "Hg on S's site", "site_is_one_of": [["S", "2a", 0, 0.1791, 0.6277], ["S", "2a", 0, 0.8351, 0.1064], ["S", "4b", 0.2413, 0.3389, 0.1282]]}, "method": {"name": "HSE06 supercell at one k-point, with the atoms held where r²SCAN left them after a search in PBEsol, and corrected for its size", "program": "VASP 6.6.1, with our DFT code for the band gap and the permittivities, and pydefect 0.10.1 for the correction", "known_error": "This sort of defect wasn't checked systematically, but donors' levels deeper than 0.1 eV were 0.3 eV from measured ones on average, and anion vacancies' 0.5 eV."}, "notes": ["Charges from +2 to −4 were calculated, in a supercell of 48 atoms whose images lie 9.6 Å apart. There, at one mean-value k-point, away from Γ, VASP relaxed 24 defect structures with PBEsol, and then, with r²SCAN, the best at each charge that the defect held. A relaxation stops, often at its first step in the second functional, once it is predicted to gain under 4 meV more in the first or 8 meV in the second, and that gain is counted. One that runs out of steps may have up to 50 meV left. The size correction (after Kumagai and Oba) uses a static permittivity of 8.0 to 8.7 by axis.", "The remaining notes are on the crystal's structure and ground state.", "The gap in r²SCAN is typically 20 to 30% too narrow, by our tests."], "caution": "Some of these results are doubtful; see the notes after them.", "structure": {"cell": {"a": 8.114, "b": 7.025, "c": 6.585}, "sites": [["Mg", "2a", 0, 0.1684, 0], ["Mg", "4b", 0.2501, 0.6662, 0.0005], ["Hg", "2a", 0, 0.8333, 0.4975], ["S", "2a", 0, 0.1791, 0.6277], ["S", "2a", 0, 0.8351, 0.1064], ["S", "4b", 0.2413, 0.3389, 0.1282]], "relaxed_in": "r²SCAN", "starting_structure": "a calculated one from the Alexandria database"}, "values": {"host_band_gap_eV": 3.22, "stable_charges": [2, 0, -2], "further_charges_may_be_stable": true, "transition_levels": [{"charges": "+2/0", "above_valence_band_eV": 2.05, "below_conduction_band_eV": 1.17}, {"charges": "0/-2", "above_valence_band_eV": 3.18, "below_conduction_band_eV": 0.04}]}, "ground_state": {"method": "r²SCAN", "program": "our DFT code", "energy_above_hull_meV_per_atom": 29, "magnetic_order": "none"}, "notes_on_the_results": {"notes": ["VASP then ran HSE06 on five of the defect's structures and on the perfect cell, with the atoms held. Those are the states that were stable in r²SCAN or might become so, and the hybrid hasn't tested any other charge. The valence-band top is the perfect cell's highest level, moved by r²SCAN's step from its k-point to the true top, and the gap of 3.2 eV is HSE06's by our DFT code. These values leave out spin–orbit coupling, which hardly changes the ground state's gap.", "As the Fermi level rises through the gap, the defect's charge seems to go from +2 to 0, then −2. (+2/0) lies 2.05 eV above the valence-band top and 1.17 eV below the conduction-band bottom. It takes more than one electron at once (negative U), and there the charge +1 lies 0.27 eV higher. (0/−2) lies 3.18 eV above the valence-band top and 0.04 eV below the conduction-band bottom. It takes more than one electron at once (negative U), and there the charge −1 lies 0.26 eV higher.", "Counting from the valence-band top, the study from r²SCAN's energies, in the same gap, has (+2/0) at 1.93 eV; (0/−2) at 3.07 eV.", "At a charge of −2, it has 1 Hg at 2.78 Å, 3 S at 2.90 to 3.23 Å and 4 Mg at 2.95 to 3.31 Å, where S had 3 Mg at 2.45 Å and 1 Hg at 2.58 Å (of which 1 Mg is now 4.67 Å away), and lies 2.0 Å off the site, and 2 Hg atoms have moved 1.9 to 2.0 Å off their sites. At a charge of 0, it has 3 Mg at 2.76 to 3.24 Å, 1 Hg at 3.02 Å and 2 S at 3.20 to 3.24 Å, where S had 3 Mg at 2.45 Å and 1 Hg at 2.58 Å, and lies 1.2 Å off the site, and one Mg atom has moved 1.6 Å away from the defect's site. At a charge of +2, it has 3 Mg at 3.05 to 3.10 Å and 1 Hg at 3.07 Å, where S had 3 Mg at 2.45 Å and 1 Hg at 2.58 Å, and lies 0.3 Å off the site, and one Hg atom has moved 0.8 Å away from the defect's site.", "At a charge of −4 at least one starting structure didn't settle, or rearranged the whole cell, and is left out. It didn't settle on every site, so a lower one may have been missed. That near the conduction-band bottom, and at so high a charge, (0/−2) may not lie in the gap at all, given the error of the correction for the cell's size.", "At a charge of −2 it has moved so far that it is really an interstitial beside a vacancy. Only the nearest neighbours are listed, so longer bonds may be left out.", "The study in r²SCAN has these doubts, which the hybrid hasn't tested. A separate search, for the crystal's doping limits, found this defect lower, with a formation energy at the valence-band top of −1.18 eV at a charge of +2 and 1.06 eV at +1, though perhaps on another site. So a stable charge or a level may be missing or wrong here.", "HSE06 often makes so wide a gap too narrow, by a few tenths of an eV or, in the widest, by over 2 eV, so levels may lie further from one edge or both than is given, and one just inside the true gap may be missed."]}, "run_times": {"this_property": ["Our DFT code, r²SCAN single point (16 atoms, 36 k-points): 15 s on 4 vCPUs (AMD EPYC).", "Our DFT code, HSE06 single point (16 atoms, 36 k-points): 96 s on 16 vCPUs (AMD EPYC).", "Our DFT code, r²SCAN single point with band energies (16 atoms, 54 k-points, bands at 4 k-points): 17 s on 4 vCPUs (AMD EPYC).", "Our DFT code, r²SCAN DFPT Γ-point phonons, permittivity and Born charges with their ground state (16 atoms, 48 k-points, further k-points of its own for the field's response): 66 s on 16 vCPUs (AMD EPYC).", "pydefect, finite-size charge corrections, 30 runs: 2 to 3 s each on 4 vCPUs, summing to 63 s.", "Its runs, timed or not, include those on the perfect crystal, and the semilocal search for the defect's structures."]}}